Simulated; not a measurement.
{"formula": "Sc7Cl12", "space_group": "R3", "property": "surface energy and band edges", "of": {"face": "(1 1 -2 0)", "terminations": ["Cl, with Cl at 0.96 Å and Cl at 1.58 Å beneath it as cut", "Cl, with Cl at 0.96 Å and Cl at 1.42 Å beneath it as cut"]}, "method": {"name": "r²SCAN on a slab, with HSE06 for the band edges that are marked so", "program": "dft", "known_error": "Magnets with a gap are untested, and on ten faces of other crystals ionisation energies were on average 0.8 eV too low in r²SCAN and 0.4 eV off in HSE06, and up to 1.7 and 1.1 too low."}, "notes": ["The slab was started in the crystal's magnetic order, and no other was tried at the face.", "The moments are sizes, for each element's outermost atoms, however deep those lie. Each is within a sphere whose radius is about 0.4 of its atom's shortest bond, so a change in that bond at the face changes the value by that alone.", "The cut isn't flat, but goes round some atoms.", "The cut breaks 6.0 Sc–Cl (2.75 to 2.77 Å) bonds per nm², for the two new faces together.", "The slab's two sides differ, so its energy and stress are their means, and any pair of numbers is in the order of the terminations.", "The slab's atoms weren't shaken in DFT, so any distortion that orders the orbitals at the face may have been missed. In our tests with a U on six faces whose ions have a choice of orbitals, shaking lowered two surface energies, by 12 and 23%.", "The slab is bare and stoichiometric. A learned potential (PET-OMat) chose its cut and starting positions, from which r²SCAN relaxed it, with its middle held. A reconstruction may have been missed.", "The remaining notes are on the crystal's structure and ground state.", "r²SCAN can choose the wrong magnetic order, or give one to a crystal that really has none."], "caution": "The crystal's structure or ground state is in some doubt; see the notes after the results.", "values": {"mean_surface_energy_J_per_m2": 0.19, "ionisation_energy_eV": [4.36, 4.34], "electron_affinity_eV": [3.75, 3.73], "ionisation_energy_hse06_eV": [4.65, 4.63], "electron_affinity_hse06_eV": [3.29, 3.27], "mean_tensile_surface_stress_averaged_over_directions_N_per_m": 0.0, "outer_atoms_move_out_from_slab_middle_A": [{"Cl": -0.11}, {"Cl": -0.1}], "moment_within_spheres_of_topmost_atoms_μB": [{"Sc": 0.44}, {"Sc": 0.49}], "their_moment_within_spheres_in_the_crystal_μB": [{"Sc": 0.45}, {"Sc": 0.52}]}, "structure": {"cell": {"a": 13.04, "c": 8.891}, "sites": [["Sc", "3a", 0, 0, 0], ["Sc", "9b", 0.0429, 0.8837, 0.3288], ["Sc", "9b", 0.1636, 0.0444, 0.6254], ["Cl", "9b", 0.0234, 0.439, 0.139], ["Cl", "9b", 0.0482, 0.875, 0.8163], ["Cl", "9b", 0.1032, 0.7466, 0.1521], ["Cl", "9b", 0.1861, 0.0519, 0.1449]], "relaxed_in": "r²SCAN", "starting_structure": "a calculated one from the Materials Project", "slab": {"atoms": 114, "thickness_A": 19.6, "surface_cell": {"a": 9.58, "b": 14.04, "gamma": 84.2}}}, "ground_state": {"method": "r²SCAN", "program": "dft", "energy_above_hull_meV_per_atom": 22, "magnetic_order": "antiferromagnetic"}, "notes_on_the_results": {"notes": ["The remaining notes are on the crystal's structure and ground state.", "The crystal's relaxation began in space group R-3 with 19 atoms in the primitive cell, and didn't keep that symmetry.", "Without a U, the gap in r²SCAN of a compound with moments on an open d shell can be several times too narrow."]}, "run_times": {"this_property": ["The learned potential PET-OMat, first guess at the structure, which DFT may not use (38 atoms): 10 s on 4 vCPUs (Intel Xeon).", "The learned potential PET-OMat, screening and relaxations of candidate slabs, 6 runs: from 10 s (at most 96 atoms) to 6.0 min (at most 200 atoms, 9 faces) on 16 vCPUs, summing to 14 min.", "r²SCAN single point, 10 runs (spin-polarised): from 40 s (76 atoms, 6 k-points, cell with vacuum) to 19 min (38 atoms, 312 k-points) on 16 vCPUs, summing to 43 min.", "r²SCAN single point, 7 runs (spin-polarised, cell with vacuum): from 10 min (190 atoms, 6 k-points) to 39 min (228 atoms, 12 k-points) on 32 vCPUs (Intel Xeon), summing to 2.6 h.", "r²SCAN relaxation in a fixed cell, 4 runs (spin-polarised, cell with vacuum): from 2.2 min (114 atoms, 4 k-points, 5 steps) to 12 min (152 atoms, 2 k-points, 8 steps) on 16 vCPUs, summing to 23 min.", "r²SCAN relaxation in a fixed cell, 3 runs (spin-polarised, cell with vacuum): from 13 min (190 atoms, 4 k-points, 5 steps) to 43 min (152 atoms, 6 k-points, 10 steps) on 32 vCPUs (Intel Xeon), summing to 87 min.", "r²SCAN single point with band energies, 2 runs (spin-polarised): 21 s (38 atoms, 3×3×3 k-mesh, bands at 1 k-point) and 13 min (114 atoms, 6 k-points, bands at 14 k-points, cell with vacuum) on 16 vCPUs (Intel Xeon).", "r²SCAN single point with band energies, 2 runs (spin-polarised, cell with vacuum): 20 min (190 atoms, 6 k-points, bands at 14 k-points) and 54 min (228 atoms, 12 k-points, bands at 10 k-points) on 32 vCPUs (Intel Xeon).", "HSE06 single point (38 atoms, 2×2×2 k-mesh, spin-polarised): 27 s on 32 vCPUs (AMD EPYC).", "HSE06 single point, 2 runs (spin-polarised, cell with vacuum): 17 min (114 atoms, 2 k-points) and 19 min (76 atoms, 4 k-points) on 16 vCPUs (Intel Xeon).", "Together these used 203 vCPU-hours.", "These runs were for 4 cuts of its faces together."]}}